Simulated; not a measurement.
{"formula": "HfTiGe2O8", "space_group": "I-4m2", "property": "relaxed structure and formation energy", "method": {"name": "r²SCAN", "program": "dft", "known_error": "On oxides and halides in our tests, it missed measured formation enthalpies by 0.07 eV per atom and volumes by 1% on average. Its competing phases and elements may have used any of our builds. Put on one zero, their energies agreed within 0.13 meV per atom in nine of ten, but about one magnetic run in fifty ended in another state."}, "notes": ["A learned potential took the relaxation's first steps, and DFT finished it. No distortion of lower symmetry was looked for, except any that an order of spins or orbitals brings, so the crystal may be unstable against one.", "The values with spin–orbit coupling rest on a further run, with no atom moved. All the others leave it out.", "The hull is built from a list of measured and predicted phases of these elements, in the same method. Most of those were relaxed by a learned potential and then loosely by DFT, which in a few left the potential's cell as it was.", "In our tests the cohesive energies of 22 transition metals missed by 0.4 eV per atom on average, and a compound carries its elements' errors in proportion.", "A label such as Ge1 counts that element's sites, in the structure's order.", "The formation energy is relative to hcp Hf, ω-Ti (lower in r²SCAN than its usual form), diamond Ge and O₂ molecules.", "Our list of phases has no other structure of this formula, so none was compared.", "In a wide-gap oxide of Ti, V, Nb, Ta, Mo or W, the gap in r²SCAN is typically 0 to 15% below the measured edge of absorption, by our tests."], "structure": {"cell": {"a": 6.525, "c": 6.232}, "sites": [["Hf", "2a", 0, 0, 0], ["Ti", "2c", 0, 0.5, 0.25], ["Ge", "2b", 0, 0, 0.5], ["Ge", "2d", 0, 0.5, 0.75], ["O", "8i", 0.1947, 0, 0.693], ["O", "8i", 0.3138, 0, 0.0522]], "relaxed_in": "r²SCAN", "before_relaxation": {"source": "a calculated one from the Alexandria database", "space_group": "I-4m2", "cell": {"a": 6.583, "c": 6.281}, "sites": [["Hf", "2a", 0, 0, 0], ["Ti", "2c", 0, 0.5, 0.25], ["Ge", "2b", 0, 0, 0.5], ["Ge", "2d", 0, 0.5, 0.75], ["O", "8i", 0.1935, 0, 0.6956], ["O", "8i", 0.3137, 0, 0.0509]]}}, "values": {"formation_energy_eV_per_atom": -2.59, "energy_above_hull_meV_per_atom": 110, "cohesive_energy_eV_per_atom": 6.05, "band_gap_eV": 3.22, "gap_is_direct": false, "least_direct_gap_eV": 3.4, "density_g_per_cm3": 6.25, "volume_Å3_per_atom": 11.06, "magnetic_order": "none", "formation_energy_with_spin_orbit_eV_per_atom": -2.588, "band_gap_with_spin_orbit_eV": 3.21, "least_direct_gap_with_spin_orbit_eV": 3.4, "dimensions_of_bonding": 3, "is_polar": false, "nearest_neighbours_Å": {"Ge–O": 1.73, "Ti–O": 2.02, "Hf–O": 2.07}, "neighbours": {"Hf": "8 O (4 at 2.07 and 4 at 2.30 Å)", "Ti": "8 O (4 at 2.02 and 4 at 2.24 Å)", "Ge1": "4 O at 1.75 Å [GeO₄ tetrahedron, angles 93 to 118°]", "Ge2": "4 O at 1.73 Å [GeO₄, with angles of 89 and 120°]", "O1": "1 Ge at 1.75 Å, 1 Ti at 2.02 Å (Ge–O–Ti 147°) and 1 Hf at 2.30 Å", "O2": "1 Ge at 1.73 Å, 1 Hf at 2.07 Å and 1 Ti at 2.24 Å"}, "shortest_distances_of_other_pairs_Å": {"Hf–Ge": 3.12, "Ti–Ge": 3.12, "Hf–Ti": 3.62, "Ge–Ge": 3.62}, "lowest_mixture_of_other_formulas": [{"formula": "HfGeO4", "space_group": "I4_1/a", "share_of_atoms": 0.5, "formation_energy_eV_per_atom": -2.828, "structure_is_from": "the Materials Project"}, {"formula": "GeO2", "space_group": "P4_2/mnm", "share_of_atoms": 0.25, "formation_energy_eV_per_atom": -1.818, "structure_is_from": "the Materials Project"}, {"formula": "TiO2", "space_group": "I4_1/amd", "share_of_atoms": 0.25, "formation_energy_eV_per_atom": -3.326, "structure_is_from": "the Materials Project"}], "energy_above_that_mixture_meV_per_atom": 110}, "notes_on_the_results": {"notes": ["Through its 8 O, Hf shares edges with 4 Ti and 2 Ge, and corners with 4 Ge. Through its 8 O, Ti shares edges with 4 Hf and 2 Ge, and corners with 4 Ge. Through its 4 O, Ge1 shares edges with 2 Hf, and corners with 4 Ti. Through its 4 O, Ge2 shares edges with 2 Ti, and corners with 4 Hf.", "The TiO₂ in the mixture lies 14 meV per atom below its usual form, which is in space group P4_2/mnm (COD 9001681).", "No moments survive from a start with parallel spins.", "The band gap is indirect, from Γ to the zone-boundary point k = (0.5, 0.5, 0). The least direct gap lies at Γ. Here k is in the reciprocal axes of the conventional cell."]}, "run_times": {"relaxation_and_ground_state": ["The learned potential PET-MAD, first guess at the structure, which DFT may not use (12 atoms): 11 s on 4 vCPUs (AMD EPYC).", "r²SCAN single point, 3 runs (12 atoms): from 7 s (45 k-points) to 12 s (256 k-points) on 4 vCPUs (AMD EPYC), summing to 30 s.", "r²SCAN relaxation (12 atoms, 4×4×4 k-mesh, 6 steps): 16 s on 4 vCPUs (AMD EPYC).", "r²SCAN single point with band energies, 3 runs (12 atoms, 4×4×4 k-mesh): from 9 s (bands at 18 k-points) to 15 s (bands at 59 k-points) on 4 vCPUs (AMD EPYC), summing to 34 s.", "r²SCAN+SOC single point with band energies (12 atoms, 45 k-points, bands at 9 k-points): 16 s on 4 vCPUs (AMD EPYC).", "Together these used 7.1 vCPU-minutes."]}}